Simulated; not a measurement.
{"formula": "La2PdPtSn4", "space_group": "Pm", "property": "orbital make-up of the electronic states", "method": {"name": "r²SCAN, with Löwdin's projections of the states", "program": "our DFT code", "known_error": "In our tests on 61 crystals, our DFT code and VASP agreed within 0.05 eV on a centre and 1 point on a share nine times in ten, but another choice of orbitals often changes a share by 10 to 60% of itself, and typically moves a centre by 0.1 eV, or by 0.3 for an early metal's d and 0.7 for a metal's p."}, "notes": ["Our DFT code projects the states on free atoms' orbitals, made orthogonal by Löwdin's method, and our own script averages over energy, so counts and shares are approximate.", "A shell's centre is the mean energy of the middle 80% of its filled states, over all its element's atoms, and its marks are the means around their 10% and 90% points. Its count includes its share of the bonds, so a formally empty shell has one too.", "Energies are from the Fermi level, and states are counted down to −12 eV, or −17 for La 5d, Sn 5s and Sn 5p. A shell may have gaps between its marks, so its centre is a mean and needn't be a level. Weight in a distant band can pull a mark far out, and the centre too.", "Densities of states are of both spins, and are converged to about 5%, except beside narrow peaks and in dips. Those at the Fermi level are averaged over about 0.1 eV, so beside a steep edge they take in its tail.", "The rest of the states lies in shells that aren't named, such as most elements' outer s, or in no orbital, as between the atoms. Most metals' empty p shells aren't projected on, so their neighbours' counts and shares take in part of that weight.", "The d shell of La is wide enough to take in part of the neighbours' states, so its weight in the filled states and at the Fermi level can be too high.", "The f shell of La is empty in the free atom, so its count is mixed in from other states, and its weight in the filled states and at the Fermi level depends much on the projection.", "These states are calculated without spin–orbit coupling, which would split Pt 5d and Sn 5p."], "structure": {"cell": {"a": 4.627, "b": 4.594, "c": 9.761, "beta": 102.34}, "sites": [["La", "1a", 0, 0, 0], ["La", "1b", 0.2815, 0.5, 0.4456], ["Pd", "1a", 0.8162, 0, 0.5752], ["Pt", "1b", 0.4773, 0.5, 0.8718], ["Sn", "1a", 0.3855, 0, 0.7223], ["Sn", "1a", 0.7703, 0, 0.3027], ["Sn", "1b", 0.511, 0.5, 0.1434], ["Sn", "1b", 0.9047, 0.5, 0.722]], "relaxed_in": "r²SCAN", "starting_structure": "a calculated one from the Open Quantum Materials Database"}, "values": {"filled_shells": {"La 5d": {"electrons_per_atom": 2.1, "centre_eV": -2.29, "lower_mark_eV": -7.0, "upper_mark_eV": -0.4}, "La 4f": {"electrons_per_atom": 0.2, "centre_eV": -1.53, "lower_mark_eV": -4.7, "upper_mark_eV": -0.2}, "Pd 4d": {"electrons_per_atom": 9.3, "centre_eV": -3.6, "lower_mark_eV": -4.8, "upper_mark_eV": -2.2}, "Pt 5d": {"electrons_per_atom": 9.0, "centre_eV": -3.71, "lower_mark_eV": -5.2, "upper_mark_eV": -2.0}, "Sn 5s": {"electrons_per_atom": 1.4, "centre_eV": -7.72, "lower_mark_eV": -9.7, "upper_mark_eV": -2.9}, "Sn 5p": {"electrons_per_atom": 2.7, "centre_eV": -2.94, "lower_mark_eV": -6.5, "upper_mark_eV": -0.7}}, "states_at_the_fermi_level_per_eV_per_atom": 0.38, "mean_states_per_eV_per_atom_in_ranges_from_the_fermi_level": {"−1.5 to 0 eV": 0.52, "−0.3 to 0 eV": 0.42, "0 to 0.3 eV": 0.37, "0 to 1.5 eV": 0.48}, "shares_at_the_fermi_level_percent": {"Sn 5p": 37, "La 5d": 29, "Pd 4d": 8, "Pt 5d": 7, "La 4f": 7, "Sn 5s": 6, "the rest": 6}, "states_at_the_fermi_level_per_eV_per_atom_of_its_element": {"La 5d": 0.45, "La 4f": 0.1, "Pd 4d": 0.23, "Pt 5d": 0.23, "Sn 5s": 0.046, "Sn 5p": 0.28}}, "ground_state": {"method": "r²SCAN", "program": "our DFT code", "energy_above_hull_meV_per_atom": 4, "magnetic_order": "none"}, "notes_on_the_results": {"notes": ["Within 1.5 eV of the Fermi level the density of states, per eV and atom and averaged over about 0.1 eV, is highest (1.66) at the upper end of that range. Within 1.5 eV of the Fermi level it is lowest (0.24) at +0.80 eV."]}, "run_times": {"this_property": ["Our DFT code, r²SCAN single point with density of states (8 atoms, 256 k-points, 1,470-point k-mesh for the density of states): 72 s on 16 vCPUs (AMD EPYC)."]}}